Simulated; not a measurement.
{"formula": "NaNdO2", "space_group": "I4_1/amd", "property": "large polarons", "method": {"name": "r²SCAN, by Fröhlich's model and Feynman's solution of it, from the band masses, the Born charges and the vibrations at Γ", "program": "our DFT code", "known_error": "In our tests on six simple semiconductors and halides, the electrons' coupling lay within 20% of the value that follows from measurements in five (listed by Devreese, arXiv:cond-mat/0004497) and was half of it in CuCl (whose measured phonon we took from memory), and holes, edges of d or f bands and compounds of Pb, Bi or Po weren't tested; none of those tests used our PAW files with 4f in the core."}, "notes": ["With 4f held in the core, the band edges are those of the other electrons, and the real crystal may have a 4f level between them.", "Masses are in electron masses, at the polar phonons' energy from each band edge, and α is the Fröhlich coupling. The model leaves out short-range forces, which can trap a carrier whatever its α.", "Here k is in the reciprocal vectors of the cell that is given.", "The remaining notes are on the crystal's structure and ground state.", "Nd is calculated as trivalent, with its 4f electrons held in the core, so their moment and levels are left out. Its PAW file is pslibrary's, regenerated with an added f projector that was set by agreement with VASP.", "The gap in r²SCAN is usually too narrow, but the 4f levels that are left out, above all Pr's and Tb's, can really lie inside a wide gap, and make the real one narrower still."], "caution": "The crystal's structure or ground state is in some doubt; see the notes after the results.", "structure": {"origin_choice": 2, "cell": {"a": 4.748, "c": 10.958}, "sites": [["Na", "4a", 0, 0.75, 0.125], ["Nd", "4b", 0, 0.25, 0.375], ["O", "8e", 0, 0.25, 0.1552]], "relaxed_in": "r²SCAN", "starting_structure": "a calculated one from the Materials Project"}, "values": {"electron_frohlich_coupling": 2.18, "electron_polaron_binding_meV": 132, "electron_polaron_mass_m_e": 0.64, "hole_frohlich_coupling": 5.49, "hole_polaron_binding_meV": 340, "hole_polaron_mass_m_e": null, "mean_longitudinal_polar_phonon_meV": 58}, "ground_state": {"method": "r²SCAN", "program": "our DFT code", "energy_above_hull_meV_per_atom": 0, "magnetic_order_without_4f_moments": "none"}, "notes_on_the_results": {"notes": ["ε∞ is 3.66 and ε₀ is 18.7, and 1/ε∞ − 1/ε₀, as a mean over directions, is 0.217. The longitudinal polar modes that screen most lie between 42 and 71 meV.", "Electrons, at Γ: the conductivity mass is 0.42, and α uses ⟨√m⟩² = 0.41. Summed over the polar modes, α is 2.18, and with a mean phonon of 59 meV the length √(ħ/2mω) is 12.5 Å. The polaron is bound by 132 meV, and its mass is 0.64.", "Holes, at the zone-boundary point k = (0, 0, 1): the conductivity mass is 1.0, and α uses ⟨√m⟩² = 2.5, over 2 bands. Summed over the polar modes, α is 5.49, and with a mean phonon of 57 meV the length √(ħ/2mω) is 5.2 Å. The polaron is bound by 340 meV, and its mass is 5.6. With the band's anisotropy, the coupling adds to the polaron's mass, to first order, as α = 5.69 would in a round band. The bands' mixing, which is left out, would make the polaron heavier. By direction and band, the masses run from about 0.32 to 23 or more, so one mass stands for them only roughly. The polaron's mass counts as no value, since at so strong a coupling it rises steeply with any error in α, and the carrier may trap itself. The conductivity mass and the polaron's mass are unsure, since they depend on how the band is interpolated and averaged between the calculated directions. At Γ the valence bands are within 0.05 eV of this edge, which a parabola with that conductivity mass wouldn't be, so the holes' values are rough.", "Each band within 0.12 eV of an edge is calculated out to 0.4 Å⁻¹ from it, and interpolated smoothly between the calculated directions. The conductivity mass is from the carriers' mean squared speed in those bands, by Boltzmann's weights. Their kT is set to two fifths of the phonons' energy, so that a parabolic band's current would be carried at that energy.", "For the coupling and the range of masses, a band is taken as a parabola in each direction, which understates α and the polaron's mass where it flattens further out. Where it doesn't reach the phonons' energy, the parabola is fitted where it comes nearest to that, and is rough. In the coupling, a split-off band counts by its Boltzmann factor at 300 K, or is left out if it's over 0.04 eV away and flat in some direction. A polaron's mass is the conductivity mass times the factor that Feynman's whole solution gives for the ellipsoid that best fits its band.", "The remaining notes are on the crystal's structure and ground state.", "Learned potentials relaxed some other structures of this formula and put them higher, and DFT didn't calculate them, so one may still be lower."]}, "run_times": {"this_property": ["Our DFT code, r²SCAN DFPT Γ-point phonons, permittivity and Born charges with their ground state (8 atoms, 75 k-points, 144-point k-mesh for the field's response in a reduced basis, 384-point k-mesh for the sum of the electric susceptibility): 2.5 min on 4 vCPUs (Intel Xeon 6975P-C).", "Our DFT code, r²SCAN single point with band energies, 2 runs (8 atoms, 75 k-points, bands at 49 k-points): 7 to 8 s each on 4 vCPUs (AMD EPYC).", "Our DFT code, r²SCAN single point with band energies (8 atoms, 75 k-points, bands at 169 k-points): 5 s on 16 vCPUs (Intel Xeon).", "Together these used 12 vCPU-minutes."]}}